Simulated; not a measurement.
{"formula": "Cd2SiO4", "space_group": "Fddd", "property": "the thermal expansion, the Grüneisen parameter, and the volume and bulk modulus when warm", "method": {"name": "quasi-harmonic phonons, starting from the crystal as relaxed in r²SCAN", "program": "The DFT code; the learned potential PET-OMAD; the learned potential PET-MAD; the learned potential PET-OMat", "settings": {"functional": "PBEsol", "axes": false}, "run_in": "PBEsol", "by_quantity": ["bulk modulus: PBEsol, Reuss's bound at 300 K, on the crystal relaxed again in that", "Grüneisen parameter: PBEsol, quasi-harmonic to first order, at 300 K, on the crystal relaxed again in that", "heat capacity: PBEsol, quasi-harmonic to first order, at constant pressure, with the electrons' part, if any, at 300 K, on the crystal relaxed again in that", "linear thermal expansion: PBEsol, quasi-harmonic to first order, at 300 K, on the crystal relaxed again in that; a mean over directions", "mean linear thermal expansion: PBEsol, quasi-harmonic to first order, on the crystal relaxed again in that; a mean over directions"], "in_general": "Phonons at a few wavevectors are calculated with the crystal pulled and pushed, after relaxing it in the chosen functional. Grüneisen's relation gives the expansion, at the volume of 0 K. Further anharmonicity and magnetic disorder are left out. For 50 simple crystals at 300 K, PBEsol and r²SCAN were typically 5–10% off measurement, and one time in ten a quarter off (Adachi, 2009; Corruccini and Gniewek, 1961; others). The DFT code gives the forces and stresses. Our own scripts take the compliance and the phonons by finite differences, and sum over the modes. Learned potentials, on structures that they relaxed, usually guide the choice of wavevectors and swelling.", "caveats": ["Learned potentials only chose its wavevectors and screened its stability.", "Here the full approximation takes each frequency as a straight line in the strain. In our test on seven cubic crystals, a fifth to a third of its rise over the first-order value came from that simplification.", "This first-order formula was chosen here over the full quasi-harmonic one because it matched measured expansions better, and this crystal may have been among those compared."]}, "caution": "Some of these results are doubtful; see the notes after them.", "structure": {"origin_choice": 2, "cell": {"a": 6.013, "b": 9.815, "c": 11.871}, "sites": [["Cd", "16f", 0.125, 0.4407, 0.125], ["Si", "8a", 0.125, 0.125, 0.125], ["O", "32h", 0.0306, 0.2709, 0.4488]], "relaxed_in": "r²SCAN", "starting_structure": "a calculated one from the Materials Project"}, "values": {"mean_linear_thermal_expansion_at_300_K_by_PBEsol_in_10⁻⁶/K": 9.7, "mean_linear_thermal_expansion_from_300_to_1000_K_by_PBEsol_in_10⁻⁶/K": 11.0, "mean_Grüneisen_parameter_at_300_K_by_PBEsol": 1.32, "thermal_pressure_coefficient_at_300_K_by_PBEsol_in_MPa/K": 3.29, "Reuss_bulk_modulus_at_300_K_by_PBEsol_in_GPa": "109.4 (and 116.9 at 0 K without vibrations)", "heat_capacity_at_constant_pressure_at_300_K_by_PBEsol_in_J/(K·mol_of_atoms)": 19.0, "volume_at_300_K_with_vibrations_by_PBEsol_in_Å³_per_atom": "12.61 (and 12.45 without them)", "mean_linear_thermal_expansion_at_300_K_in_the_full_quasi-harmonic_approximation_by_PBEsol_in_10⁻⁶/K": 10.3, "share_of_the_positive_part_of_the_expansion_at_300_K_that_modes_with_a_negative_Grüneisen_parameter_cancel_by_PBEsol_in_%": 0}, "notes_on_the_results": {"notes": ["Thermal expansion, quasi-harmonic to first order, in the DFT code with PBEsol, after relaxing the crystal again in that method, to 12.45 Å³ per atom. The phonons are frozen waves at 2 special wavevectors, in supercells of up to 28 atoms, with the crystal pulled and pushed by up to 0.8%. The wavevectors were chosen by the learned potentials PET-OMAD and PET-MAD, which give 7.8 and 8.7 × 10⁻⁶/K for the mean coefficient, on structures that the potentials relaxed and DFT didn't. In our tests such a set typically missed a denser one's mean coefficient by 1%, and one time in ten by 4%.", "At 300 K the mean linear coefficient is 9.7 × 10⁻⁶/K. The mean coefficient is 5.6 at 100 K, 8.5 at 200 K, 10.4 at 400 K, 10.8 at 500 K, 11.2 at 700 K, 11.4 at 1000 K and 11.5 at 1300 K, and averages 11.0 from 300 to 1000 K. The modes and the stiffness are kept as at 0 K, so a real crystal's coefficient usually rises further when hot.", "At 300 K the coefficient is the mean Grüneisen parameter, 1.32, times the heat capacity, 2.49 J/(K cm³), over three times the bulk modulus, 112.7 GPa by Reuss's bound, all at the volume that zero-point motion gives at 0 K. The first two multiply to the thermal pressure coefficient, by which the pressure rises at fixed volume: 3.29 MPa/K. The full quasi-harmonic approximation, which lets the crystal soften as it swells, gives 10.3 × 10⁻⁶/K, and in insulators tends to overshoot. Here the full approximation takes each frequency as a straight line in the strain. In our test on seven cubic crystals, a fifth to a third of its rise over the first-order value came from that simplification.", "The lowest third of the modes, at 117 cm⁻¹ on average and with 77% of their kinetic energy on Cd, have a Grüneisen parameter of 1.46, and add 4.6 × 10⁻⁶/K to the mean coefficient. For the middle third (288 cm⁻¹, 79% on O) those are 1.53 and 4.2, and for the highest (696 cm⁻¹, 74% on O) 0.60 and 0.9. In our test, a finer set of wavevectors typically moved such a parameter by under 0.1, but by up to 0.4, and a frequency by up to 6%. No mode at these wavevectors has a negative Grüneisen parameter.", "Zero-point motion changes the static crystal's volume by +0.71%, and warming to 300 K by a further +0.57%, which makes 12.61 Å³ per atom. That takes the bulk modulus from the static crystal's 116.9 GPa to 109.4. The heat capacity at 300 K is 18.8 J/(K·mol of atoms) at constant volume, and 19.0 at constant pressure.", "The calculated modes' frequencies follow, in cm⁻¹ at the volume of 0 K, with each one's Grüneisen parameter under an even pressure in brackets. At q = (1/2, 1/2, 1/2), which stands for 50.0% of the zone: 67 (0.61), 71 (1.20), 78 (2.60), 81 (1.00), 87 (0.62), 90 (1.76), 99 (0.35), 101 (0.84), 120 (2.18), 124 (2.18), 145 (1.74), 157 (1.65), 163 (1.84), 178 (2.31), 186 (1.88), 192 (1.87), 209 (1.68), 215 (1.28), 238 (2.16), 252 (2.36), 283 (1.50), 299 (0.99), 313 (1.08), 326 (1.02), 338 (1.25), 345 (1.02), 413 (0.90), 432 (0.26), 448 (0.68), 461 (0.39), 465 (0.62), 488 (0.71), 528 (0.49), 540 (0.44), 802 (0.66), 807 (0.69), 817 (0.75), 838 (0.77), 848 (0.79), 883 (0.75), 885 (0.77), 936 (0.74). At the zone-boundary point q = (1, 0, 0) ≡ (0, 1, 1), which stands for 50.0% of the zone: 2 × 71 (3.27), 2 × 82 (1.13), 2 × 100 (1.22), 2 × 120 (0.65), 2 × 124 (1.38), 2 × 172 (1.00), 2 × 191 (0.86), 2 × 195 (3.45), 2 × 209 (1.68), 2 × 228 (2.03), 2 × 283 (1.36), 2 × 307 (1.32), 2 × 362 (1.27), 2 × 426 (0.64), 2 × 450 (0.36), 2 × 452 (0.52), 2 × 551 (0.54), 2 × 806 (0.65), 2 × 823 (0.75), 2 × 867 (0.76), 2 × 917 (0.78). Here q is in the reciprocal axes of the conventional cell. After ≡ comes the shortest equivalent wavevector.", "In DFT the crystal is stable at the wavevectors that were calculated, near the volume that zero-point motion gives it, and hasn't been tested elsewhere. It is stable throughout the zone in the learned potentials PET-OMAD, PET-MAD and PET-OMat, on structures that the potentials relaxed and DFT didn't. Left out are defects, melting and other changes of phase, and any anharmonicity beyond the modes' shift with strain."], "on_the_method": {"caveats": ["The wavevectors were chosen by the learned potentials PET-OMAD and PET-MAD, which give 7.8 and 8.7 × 10⁻⁶/K for the mean coefficient, on structures that the potentials relaxed and DFT didn't. In our tests such a set typically missed a denser one's mean coefficient by 1%, and one time in ten by 4%.", "For the middle third (288 cm⁻¹, 79% on O) those are 1.53 and 4.2, and for the highest (696 cm⁻¹, 74% on O) 0.60 and 0.9. In our test, a finer set of wavevectors typically moved such a parameter by under 0.1, but by up to 0.4, and a frequency by up to 6%."]}}, "run_times": {"this_calculation": ["PBEsol single point, 20 runs (14 atoms): from 4 s (63 k-points) to 12 s (245 k-points) on 4 vCPUs, summing to 2.0 min.", "PBEsol single point, 54 runs (28 atoms): from 8 s (64 k-points) to 25 s (72 k-points) on 16 vCPUs, summing to 11 min.", "PBEsol relaxation (14 atoms, 63 k-points, 5 steps): 9 s on 4 vCPUs (Intel Xeon).", "The learned potential PET-OMAD, relaxation, and quasi-harmonic phonons in supercells (14-atom unit cell): 76 s on 4 vCPUs (AMD EPYC).", "The learned potential PET-MAD, relaxation, and quasi-harmonic phonons in supercells (14-atom unit cell): 1.8 min on 4 vCPUs (AMD EPYC).", "The learned potential PET-OMat, relaxation, and quasi-harmonic phonons in supercells (14-atom unit cell): 75 s on 4 vCPUs (AMD EPYC).", "Together these used 3.3 vCPU-hours."]}}